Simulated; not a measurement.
{"formula": "Sc2Mg2Ag", "space_group": "I4/mmm", "property": "surface energy and work function", "of": {"face": "(1 0 3)", "termination": "half a plane of Ag, with Sc at 0.70 Å beneath it as cut"}, "method": {"name": "r²SCAN on a slab", "program": "dft", "known_error": "In our r²SCAN tests, work functions were 0.2 eV too low on average and up to 0.7 (37 faces of 16 crystals), and five elements' mean surface energies within 21% of measurement; compounds' are untested."}, "notes": ["The surface stress is rough: in our test on one face of a metal, it went from 0.8 to 1.9 N/m with the mesh and the thickness.", "The cut leaves half of one plane on each side, and a face that ends in a whole plane can have very different values.", "The slab is bare and stoichiometric. A learned potential (PET-OMat) chose its cut and starting positions, from which r²SCAN relaxed it. A reconstruction may have been missed, and no other thickness was tried."], "structure": {"cell": {"a": 3.417, "c": 18.806}, "sites": [["Sc", "4e", 0, 0, 0.4113], ["Mg", "4e", 0, 0, 0.2007], ["Ag", "2a", 0, 0, 0]], "relaxed_in": "r²SCAN", "starting_structure": "a calculated one from the Alexandria database", "slab": {"atoms": 50, "thickness_A": 15.0, "surface_cell": {"a": 3.42, "b": 21.42, "gamma": 90.0}}}, "values": {"surface_energy_J_per_m2": 1.18, "work_function_eV": 3.73, "tensile_surface_stress_averaged_over_directions_N_per_m": 0.7, "outer_atoms_move_out_from_slab_middle_A": {"Ag": -0.3}}, "ground_state": {"method": "r²SCAN", "program": "dft", "energy_above_hull_meV_per_atom": 17, "magnetic_order": "none"}, "notes_on_the_results": {"notes": ["The cut breaks 10.9 Mg–Mg (3.04 to 3.42 Å), 10.9 Sc–Ag (2.94 Å), 10.9 Sc–Mg (3.21 Å), 5.5 Sc–Sc (3.42 Å) and 2.7 Ag–Ag (3.42 Å) bonds per nm², for the two new faces together.", "Another cut of this face gives 1.19 J/m², as the mean of its two sides."]}, "run_times": {"this_property": ["The learned potential PET-OMat, first guess at the structure, which DFT may not use (5 atoms): 10 s on 4 vCPUs (Intel Xeon).", "The learned potential PET-OMat, screening and relaxations of candidate slabs, 3 runs (at most 112 atoms): from 30 s (1 face) to 2.4 min (14 faces) on 16 vCPUs, summing to 3.5 min.", "r²SCAN relaxation in a fixed cell (10 atoms, 121 k-points, cell with vacuum, 3 steps): 15 s on 4 vCPUs (Intel Xeon 6975P-C).", "r²SCAN relaxation in a fixed cell, 5 runs (cell with vacuum): from 49 s (25 atoms, 44 k-points, 4 steps) to 2.9 min (25 atoms, 44 k-points, 5 steps) on 16 vCPUs, summing to 9.0 min.", "r²SCAN single point, 4 runs: from 27 s (10 atoms, 256 k-points, cell with vacuum) to 97 s (5 atoms, 1,760 k-points) on 4 vCPUs (Intel Xeon), summing to 4.4 min.", "r²SCAN single point, 7 runs: from 29 s (10 atoms, 1,056 k-points) to 2.2 min (25 atoms, 96 k-points, cell with vacuum) on 16 vCPUs, summing to 9.4 min.", "Together these used 6.2 vCPU-hours.", "These runs were for 6 cuts of its faces together."]}}